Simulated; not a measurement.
{"formula": "Pd5ZnSe", "space_group": "P4/mmm", "property": "vacancy", "of": {"defect": "Pd vacancy", "site": ["Pd", "4i", 0, 0.5, 0.2708], "charge": 0}, "method": {"name": "r²SCAN supercell, relaxed in a fixed cell", "program": "dft", "known_error": "In 25 pure metals the vacancy's energy was 0.3 eV from the measured one on average and up to 1.1 eV off; no alloy or metallic compound was checked, and of magnetic compounds only two oxides, whose O vacancies were 0.3 and 0.9 eV too high."}, "notes": ["It is in a supercell of 56 atoms that repeats every 10.6 Å.", "In the compound the chemical potential of Pd is at most its element's, and wherever it is lower, the vacancy costs less by as much.", "An element's sites are numbered in the order in which the structure lists them."], "values": {"formation_energy_with_its_atom_put_in_its_element_eV": 0.85, "the_same_with_no_atom_moved_eV": 0.93, "element_as": "fcc Pd (space group Fm-3m, ferromagnetic in r²SCAN, unlike the real metal; the moments lower that metal by about 10 meV per Pd atom)", "change_of_net_moment_muB": 0.0}, "structure": {"cell": {"a": 3.955, "c": 6.997}, "sites": [["Pd", "1a", 0, 0, 0], ["Pd", "4i", 0, 0.5, 0.2708], ["Zn", "1c", 0.5, 0.5, 0], ["Se", "1b", 0, 0, 0.5]], "relaxed_in": "r²SCAN", "starting_structure": "a calculated one from the Materials Project"}, "ground_state": {"method": "r²SCAN", "program": "dft", "energy_above_hull_meV_per_atom": 0, "magnetic_order": "none"}, "notes_on_the_results": {"notes": ["Of the sites that DFT relaxed, the cheapest is Pd2.", "Relaxing moves the nearest atoms: 2 Se by 0.03 Å inwards; 6 Pd by 0.06 Å inwards; 2 Zn by 0.01 Å inwards.", "A learned potential (PET-OMat) gave DFT its first guesses, and found no other low minimum by pushing the atoms around this vacancy. Also relaxed: Pd1, 0.54 eV higher (its largest move is Se's 0.19 Å). That comparison is only on the relaxation's coarser k-points."]}, "run_times": {"this_property": ["The learned potential PET-OMat, relaxations of a supercell with a vacancy (55 atoms, 2 defect positions): 32 s on 16 vCPUs (Intel Xeon).", "r²SCAN relaxation in a fixed cell, 3 runs (16 k-points): from 19 s (55 atoms, 4 steps) to 37 s (56 atoms, 4 steps) on 16 vCPUs (AMD EPYC), summing to 88 s.", "r²SCAN single point, 6 runs (55 atoms): from 25 s (16 k-points) to 2.3 min (192 k-points) on 16 vCPUs (AMD EPYC), summing to 5.3 min.", "r²SCAN single point, 3 runs: from 8 s (7 atoms, 128 k-points) to 37 s (55 atoms, 16 k-points) on 4 vCPUs, summing to 67 s.", "Together these used 2.0 vCPU-hours.", "Its runs, timed or not, include those on the perfect crystal, but not any shared ones behind its element's energy."]}}